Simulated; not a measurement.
{"formula": "CsV2P5O16", "space_group": "Pc", "property": "refractive index and optical absorption", "method": {"name": "r²SCAN+U by independent particles, moved to HSE06's gap, without excitons, local fields, phonons or spin–orbit coupling", "program": "dft", "known_error": "We have no test on magnets, and in our tests on 54 other crystals with direct gaps over 1.2 eV, it missed the refractive index measured below the gap by 3% on average."}, "notes": ["The onsets share the error of HSE06's gap. In our tests on seven magnetic oxides of Ti or V, HSE06's gap was 0.9 to 2.2 eV wider than the measured one.", "Coordinates of k are in the reciprocal axes of the conventional cell.", "The remaining notes are on the crystal's structure and ground state.", "In our tests on oxides, the gap in r²SCAN with a U missed measured ones by 0.5 eV on average, and was about as often too wide as too narrow.", "r²SCAN+U can choose the wrong magnetic order, or give one to a crystal that really has none."], "caution": "Some of these results are doubtful; see the notes after them.", "values": {"refractive_index_at_long_wavelengths": 1.61, "electronic_permittivity": 2.6, "refractive_index_at_589_nm": 1.63, "refractive_index_at_589_nm_by_polarisation": {"at 32° from a": 1.62, "at 54° from c": 1.63, "along b": 1.64}, "birefringence_at_long_wavelengths": 0.018, "birefringence_at_589_nm": 0.02, "abbe_number": 46, "onset_of_direct_absorption_at_1_per_μm_eV": 3.41, "onset_above_band_gap_eV": 0.11, "onset_of_direct_absorption_at_10_per_μm_eV": 5.69, "direct_absorption_at_589_nm_per_μm": 0, "efficiency_of_an_ideal_solar_cell_0.5_μm_thick_by_direct_absorption_percent": 1.4}, "structure": {"cell": {"a": 7.564, "b": 9.461, "c": 10.293, "beta": 112.04}, "sites": [["Cs", "2a", -0.0011, 0.1964, -0.0003], ["V", "2a", 0.076, 0.3685, 0.6095], ["V", "2a", 0.6233, 0.1435, 0.2142], ["P", "2a", 0.3867, 0.1382, 0.6183], ["P", "2a", 0.4313, 0.2935, 0.8743], ["P", "2a", 0.4854, 0.4605, 0.2382], ["P", "2a", 0.7219, 0.127, 0.5488], ["P", "2a", 0.8752, 0.4188, 0.2718], ["O", "2a", 0.1907, 0.199, 0.5516], ["O", "2a", 0.2177, 0.2994, 0.8121], ["O", "2a", 0.315, 0.4785, 0.6241], ["O", "2a", 0.3901, 0.0188, 0.1431], ["O", "2a", 0.4837, 0.3071, 0.2705], ["O", "2a", 0.504, 0.2123, 0.7669], ["O", "2a", 0.5071, 0.1803, 0.5294], ["O", "2a", 0.5194, 0.4479, 0.8783], ["O", "2a", 0.5232, 0.2291, 0.0145], ["O", "2a", 0.668, 0.4962, 0.2038], ["O", "2a", 0.7024, 0.0699, 0.4053], ["O", "2a", 0.7711, 0.0117, 0.6585], ["O", "2a", 0.8449, 0.2603, 0.251], ["O", "2a", 0.8481, 0.2547, 0.596], ["O", "2a", 0.9534, 0.4604, 0.424], ["O", "2a", 0.986, 0.4708, 0.1873]], "relaxed_in": "r²SCAN+U (U = 1 eV on V)", "starting_structure": "a calculated one from the Materials Project"}, "ground_state": {"method": "r²SCAN+U", "program": "dft", "energy_above_hull_meV_per_atom": 0, "magnetic_order": "ferromagnetic", "kind_of_order_is_decided_in_this_method": false}, "notes_on_the_results": {"notes": ["Every transition is moved up by 1.67 eV, which makes the least direct gap 3.32 eV, as in HSE06. That is also its band gap, to within 0.02 eV.", "The transition across r²SCAN+U's least direct gap, at the zone-boundary point k = (0.5, 0.5, 0), is forbidden or nearly so: its Kane energy 2|p|²/m is under 0.01 eV. No transition at that point up to 3.0 eV higher has a mean Kane energy of 1 eV.", "The polarisations' onsets lie close together: their spread, from where one reaches 1 per μm to where all do, is 0.02 eV.", "Up to 10 eV, the mean ε₂, smoothed by 0.1 eV, has peaks of 0.18 at 3.6 eV, 0.30 at 5.3 eV, 0.56 at 5.8 eV and 1.4 at 8.6 eV.", "The shift exceeds the gap that it corrects, so the strength of the absorption near the edge is uncertain. Where that absorption is strong, the index is uncertain too, even at long wavelengths. In a magnet one shift for all transitions is crude, and those within an ion's own shell, which colour many such crystals, are missing.", "The remaining notes are on the crystal's structure and ground state.", "The magnetic order is undecided, since the lowest states are too close to rank with confidence.", "The gap depends on the order: in r²SCAN+U and on the same k-points, another state, with opposed spins and no net moment, has a gap that is 0.09 eV wider."]}, "run_times": {"this_property": ["HSE06 single point with band energies (48 atoms, 12 k-points, bands at 6 k-points, spin-polarised): 2.3 min on 32 vCPUs (AMD EPYC).", "r²SCAN+U single point with independent-particle optics (48 atoms, 72 k-points, 325 bands, k·p interpolation between the k-points, spin-polarised): 3.7 min on 16 vCPUs (AMD EPYC).", "r²SCAN+U single point with independent-particle optics (48 atoms, 72 k-points, 1 k-point for the optics, 88 empty bands, spin-polarised): 6.9 min on 16 vCPUs (AMD EPYC).", "Together these used 4.0 vCPU-hours."]}}